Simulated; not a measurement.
{"property": "capture of carriers at a defect's level", "host": "rock-salt MgO", "formula": "MgO", "space_group": "Fm-3m", "defect": "Cr on a site of Mg", "symbol": "Cr_Mg", "level": "(+1/0)", "series": ["Capture at the levels of Cr_Mg in rock-salt MgO", "Capture at the (+1/0) level of Cr_Mg in rock-salt MgO, alone and with a neighbouring defect", "Capture at the (+1/0) level of defects on a site of Mg in rock-salt MgO", "Capture at the (+1/0) level of Cr on a cation's site, in several hosts"], "method": "Every value is calculated by DFT, and not measured, in our plane-wave PAW DFT code. Each is under its method's name: the screened hybrid HSE06; DD-r²SCAN, which is r²SCAN with a share of 1/ε∞ = 0.333 of unscreened exact exchange; the middle-range hybrid HISS; or plain r²SCAN, whose gap is too narrow. The cell has 160 sites, on r²SCAN's lattice, with one mean-value k-point and smooth cutoffs centred on 510 eV (HSE06 and HISS) and 540 eV (DD-r²SCAN and r²SCAN). Each charge's start came from a search of many sites, shapes and spins in r²SCAN and HSE06. HSE06 relaxed those starts. To find two states that a downhill path joins, one charge's structure is then given the other charge and relaxed. Each method relaxed both states at those spins, and followed each along the line through the minima, with closed shells kept unpolarised. Lower electronic states were searched for at both minima's structures, and not at the other points. The points take a looser SCF tolerance than the default, which moved a test's energy by under 0.2 meV. Where the carrier leaves its orbital on the defect, the difference of the two curves is extended as a straight line. Levels have Kumagai and Oba's correction (Phys. Rev. B 89, 195205), and count from that method's own band edges. The ions beyond the cell are added, as a second vibration that a point charge displaces, to the relaxation energies, Huang–Rhys factors, light, barriers and cross-sections. Cross-sections follow Alkauskas, Yan and Van de Walle (Phys. Rev. B 90, 075202), on each method's anharmonic curves. All take HSE06's electron–phonon coupling with the bands within 26 meV of the edge, uncorrected for the cell's charge, and a point charge's Sommerfeld factor at HSE06's harmonic mean mass. That analysis is by our own code. There is no spin–orbit coupling, dispersion term, vibrational entropy or narrowing of the gap by vibrations.", "lab_check": {"result": "This kind missed most of the marks that were set before it was compared with measurements. Only its levels passed. The figures are HSE06's, mostly for Si, Ge and GaN, and no gate oxide or silicon nitride was checked.", "levels": "Passed in HSE06 and DD-r²SCAN, and missed in the other two. 55 of 57 were found, and missed by 0.13 eV on average (10% of the gap), and by up to 0.67. DD-r²SCAN's missed by 0.13, HISS's by 0.18 and r²SCAN's by 0.28. Differences within a host missed by 0.14 eV, which is 90% of their mean size, though those over 0.2 eV had the right sign in 93% of pairs. The only three in oxides (Ga₂O₃ and ZnO) were all about 0.4 eV too shallow (34 to 71% of their depth). HSE06's gaps of GaN and AlN are 8% too narrow, and the other hybrids' 5 to 16% too wide. Oxides' gaps may be further off.", "relaxation_energies": "Missed. 20 were too large by 0.17 eV on average (53% of the measured mean), as an offset and not a factor, and the other hybrids' were larger still. In GaN about 0.07 eV of that comes from how the measured ones are defined. Changes within a host were good to 28%, and those over 0.1 eV had the right sign in 96% of pairs. Ten phonon energies were 37% too low, largely as they leave out the ions beyond the cell.", "light": "Missed. All 16 energies were too low, by 0.45 eV on average (17%; DD-r²SCAN's missed by 12% and HISS's by 11%) and by up to 1.3 in ZnO, though changes over 0.2 eV within a host all had the right sign. Ten widths in GaN were within 11% on average, but their order was unreliable.", "cross_sections": "Missed badly. 30 of 44 got a value. The 16 that release under three times their relaxation energy were off by a median factor of 10, and by up to 10⁵. The other 14 were off by a median factor of about 6,000, and by up to 10¹⁰ or more, nearly all too low, as were all 7 at attractive centres.", "barriers": "Missed. The cross-sections' own had a value for only 11, which missed by 0.02 eV on average, or as much as their size. Of the 16 classical barriers on the curves, 8 were under 0.1 eV, and the rest were 0.12 to 2.3 eV. So a high barrier or a small cross-section here doesn't show that the real capture is slow."}, "known_error": "A random sample, of 69 levels of 25 defects, was repeated in HSE06 in a cell about twice as large, at one k-point. In gaps over 2 eV the levels moved by 0.3% of the gap on average, the relaxation energies by 1.5% of their mean and the barriers by 5% of theirs. In narrower gaps those were 1.3%, 7% and 27%, the last mostly in a few cases. Cross-sections typically moved under twofold, but at worst by over 10⁵ (in Ge). By the later, fuller set of those repeats, about one in nine distances between the minima, and one in seven Huang–Rhys factors, moved by 10% or more. Searching 26 crossings in all coordinates changed their barriers by about 20% of their mean, and lowered 5 by over 0.1 eV. In a small cell, VASP's HSE06 repeated 172 sums of the two relaxation energies to 0.3% of their mean in the wider gaps, and to 0.5% in the narrower. In one more it ended in another electronic state, and was 55% higher. A barrier that rests on an extended curve is rough. Searching 47 defects again, with three times the random moves, found a state that was over 0.1 eV lower at 5 of their 154 stable charges (3%), all in oxides.", "definitions": "Q is the mass-weighted distance along the straight line from the higher charge's minimum (x = 0) to the lower's (x = 1). A charge's relaxation energy is its energy at the other's structure above its own minimum. Its phonon energy is from the cell's curvature along Q about that minimum, and its Huang–Rhys factor counts the phonons in its relaxation. A barrier on the curves is the least classical energy at which the two states meet, with the carrier at its band's edge. Tunnelling or a crossing off the line can make a real activation energy far lower, and a repulsive centre's field adds to it. Marcus's is (released − λ)²/4λ, for the mean relaxation energy λ, where the two are within twofold. A capture is inverted if it releases more than the final charge's relaxation energy. Light's energies are vertical ones, between the level and that band's edge. They're given where they lie in the gap and both charges keep the carrier on the defect, and don't show that it glows. A width is at half height, for a Gaussian. It takes one vibration along the line for all those in the cell, and so is narrower than they would give wherever soft and stiff ones both take part. A cross-section is for direct capture by many phonons alone, into one final structure, and is the coefficient over √(3kT/m), with the density-of-states mass. It leaves out capture through excited or hydrogen-like states, other vibrations, Auger capture and light, so a real one can be far larger. The carrier is taken to be in its band, though many oxides trap holes by themselves. A host's atom between the sites, with an empty site beside it, has sometimes just swung aside by about 1 Å, with its bonds whole. A small v is a vacancy.", "band_gap_eV": {"HSE06": 6.54, "DD-r²SCAN": 8.62, "HISS": 7.81, "r²SCAN": 5.69}, "level_above_valence_band_eV": {"HSE06": 4.47, "DD-r²SCAN": 5.44, "HISS": 4.89, "r²SCAN": 4.05}, "distance_between_the_minima_u½Å": {"HSE06": 1.62, "DD-r²SCAN": 1.63, "HISS": 1.63, "r²SCAN": 1.61}, "longest_move_of_an_atom_Å": {"HSE06": 0.23, "DD-r²SCAN": 0.22, "HISS": 0.23, "r²SCAN": 0.22}, "part_of_each_relaxation_energy_from_ions_beyond_the_cell_eV": 0.42, "states": [{"charge": 1, "net_spin_μB": 3, "structure_in_HSE06": "One Cr lies on a 6-fold site of Mg, with 6 O at 2.02 Å.", "relaxation_energy_eV": {"HSE06": 1.64, "DD-r²SCAN": 1.74, "HISS": 1.75, "r²SCAN": 1.56}, "phonon_energy_meV": {"HSE06": 66, "DD-r²SCAN": 68, "HISS": 68, "r²SCAN": 64}, "Huang_Rhys_factor": {"HSE06": 23.0, "DD-r²SCAN": 24.0, "HISS": 24.0, "r²SCAN": 23.0}}, {"charge": 0, "net_spin_μB": 4, "structure_in_HSE06": "One Cr lies on a 6-fold site of Mg, with 6 O at 2.09 to 2.25 Å.", "relaxation_energy_eV": {"HSE06": 1.73, "DD-r²SCAN": 1.84, "HISS": 1.88, "r²SCAN": 1.57}, "phonon_energy_meV": {"HSE06": 65, "DD-r²SCAN": 67, "HISS": 67, "r²SCAN": 63}, "Huang_Rhys_factor": {"HSE06": 25.0, "DD-r²SCAN": 26.0, "HISS": 26.0, "r²SCAN": 23.0}}], "electron_capture": {"reaction": "Cr_Mg(+1) + e⁻ → Cr_Mg(0)", "centre": "attractive", "energy_released_eV": {"HSE06": 2.07, "DD-r²SCAN": 3.19, "HISS": 2.92, "r²SCAN": 1.64}, "barrier_rests_on_an_extended_curve_in": "HSE06, DD-r²SCAN, HISS and r²SCAN", "barrier_on_the_curves_eV": {"HSE06": 0.02, "r²SCAN": 0.0}, "Marcus's_barrier_eV": {"HSE06": 0.02, "DD-r²SCAN": 0.27, "HISS": 0.17, "r²SCAN": 0.0}, "emitted_light_eV": {"HSE06": 0.33, "DD-r²SCAN": 1.35, "HISS": 1.04, "r²SCAN": 0.07}, "its_width_at_0_K_eV": {"DD-r²SCAN": 0.84}, "absorbed_light_that_frees_the_carrier_eV": {"HSE06": 3.71, "DD-r²SCAN": 4.93, "HISS": 4.67, "r²SCAN": 3.2}, "direct_multiphonon_cross_section_at_300_K_cm²": {"HSE06": 1.8e-14, "DD-r²SCAN": 1.5e-16, "HISS": 1.4e-15, "r²SCAN": 2.7e-14}, "its_range_among_the_hybrids_in_decades": 2.1, "in_HSE06": {"coupling_eV_per_u½Å": 0.034, "coupling_taken_at": "Cr_Mg(0)", "Sommerfeld_factor_at_300_K": 9.9, "coefficient_at_300_K_cm³_per_s": 3.4e-07, "cross_section_cm²": {"150 K": 3.5e-14, "450 K": 1.2e-14}, "its_activation_energy_near_300_K_eV": -0.03}}, "hole_capture": {"reaction": "Cr_Mg(0) + h⁺ → Cr_Mg(+1)", "centre": "neutral", "energy_released_eV": {"HSE06": 4.47, "DD-r²SCAN": 5.44, "HISS": 4.89, "r²SCAN": 4.05}, "barrier_on_the_curves_eV": {"DD-r²SCAN": "over 2.5"}, "Marcus's_barrier_eV": {"HSE06": 1.15, "DD-r²SCAN": 1.86, "HISS": 1.3, "r²SCAN": 0.99}, "emitted_light_eV": {"HSE06": 2.83, "DD-r²SCAN": 3.7, "HISS": 3.14, "r²SCAN": 2.49}, "its_width_at_0_K_eV": {"HSE06": 0.77, "DD-r²SCAN": 0.79, "HISS": 0.8, "r²SCAN": 0.74}, "absorbed_light_that_frees_the_carrier_eV": {"HSE06": 6.21, "DD-r²SCAN": 7.28, "HISS": 6.77, "r²SCAN": 5.62}, "doubts_on_the_cross_section": "The coupling along the line is very weak, as it is where symmetry forbids it, so other vibrations, or a band just past the edge, may carry the capture. The coupling is that of one of several orbitals of nearly the same energy, so the carrier's own may differ.", "direct_multiphonon_cross_section_at_300_K_cm²": {"HSE06": "under 1e-24", "DD-r²SCAN": "under 1e-24", "HISS": "under 1e-24", "r²SCAN": "under 1e-24"}, "in_HSE06": {"coupling_eV_per_u½Å": 0.0001, "coupling_taken_at": "Cr_Mg(+1)", "Sommerfeld_factor_at_300_K": 1.0}}, "agreement_between_methods": {"the_level_lies": {"in the gap's upper half": "HSE06, DD-r²SCAN, HISS and r²SCAN"}, "the_lower_barrier_on_the_curves_is": {"the electron's": "HSE06, DD-r²SCAN, HISS and r²SCAN"}, "the_electron's_capture_is": {"inverted": "HSE06, DD-r²SCAN, HISS and r²SCAN"}, "the_hole's_capture_is": {"inverted": "HSE06, DD-r²SCAN, HISS and r²SCAN"}, "range_of_λ_among_the_hybrids_as_percent_of_its_mean": 7}, "atoms_in_HSE06": {"orbital_that_takes_the_carrier": "By Löwdin's projections at x = 0.5 and one k-point, which can make like atoms differ, it has 71% on Cr1 (mostly d), 9% on O5 (mostly p) and 9% on O6 (mostly p), and 0% on the half of the atoms that is furthest from the defect.", "bonds_and_near_distances_that_change_most_Å_from_+1_to_0": ["O5–Cr1 2.023 → 2.249", "O6–Cr1 2.023 → 2.249", "Mg4–O5 2.207 → 2.004", "O6–Mg3 2.207 → 2.004", "O1–Mg2 2.206 → 2.108", "Mg1–O4 2.206 → 2.108"], "columns": "atom | place at x = 0, in Å from the defect's middle | move to x = 1, in Å | moments at x = 0 and 1, in μB | Bader charges likewise", "nearest_atoms": ["Cr1 | 0.00 0.00 0.00 | 0.00 0.00 0.00 | 2.73 3.52 | 1.85 1.42", "O1 | 2.02 0.00 0.00 | 0.07 0.00 0.00 | 0.03 0.04 | -1.62 -1.68", "O2 | 0.00 0.00 -2.02 | 0.00 0.00 -0.07 | 0.03 0.04 | -1.62 -1.68", "O3 | 0.00 0.00 2.02 | 0.00 0.00 0.07 | 0.03 0.04 | -1.62 -1.68", "O4 | -2.02 0.00 0.00 | -0.07 0.00 0.00 | 0.03 0.04 | -1.62 -1.68", "O5 | 0.00 2.02 0.00 | 0.00 0.23 0.00 | 0.03 0.07 | -1.62 -1.71", "O6 | 0.00 -2.02 0.00 | 0.00 -0.23 0.00 | 0.03 0.07 | -1.62 -1.71", "Mg1 | -4.23 0.00 0.00 | 0.03 0.00 0.00 | 0.00 0.00 | 1.74 1.74", "Mg2 | 4.23 0.00 0.00 | -0.03 0.00 0.00 | 0.00 0.00 | 1.74 1.74", "Mg3 | 0.00 -4.23 0.00 | 0.00 -0.02 0.00 | 0.00 0.01 | 1.74 1.74", "Mg4 | 0.00 4.23 0.00 | 0.00 0.02 0.00 | 0.00 0.01 | 1.74 1.74"]}, "curves_in_HSE06": {"columns": "x | Q in u½Å | the cell's energy in eV above its own minimum, of Cr_Mg(+1) | of Cr_Mg(0). Brackets mark a point that the curve leaves out, as one charge's electrons are changing their state there or before it, and a dash one that wasn't obtained.", "points": ["-1.24 | -2.01 | 2.634 | –", "-0.94 | -1.53 | 1.427 | –", "-0.64 | -1.04 | 0.622 | –", "-0.33 | -0.53 | 0.155 | (2.124)", "0.00 | 0.00 | 0.000 | 1.313", "0.25 | 0.41 | 0.082 | 0.741", "0.50 | 0.81 | 0.319 | 0.329", "0.75 | 1.22 | 0.700 | 0.082", "1.00 | 1.62 | 1.220 | 0.000", "1.33 | 2.16 | 2.109 | 0.141", "1.67 | 2.72 | 3.307 | 0.607", "2.02 | 3.27 | 4.782 | 1.413", "2.36 | 3.83 | 6.600 | 2.622"]}, "host_crystal": {"primitive_cell_Å": ["2.1019 -2.1019 0.0000", "-2.1019 0.0000 -2.1019", "2.1019 2.1019 0.0000"], "supercell_matrix": [[1, 4, 5], [-1, -2, 3], [3, -2, -1]], "nearest_image_Å": 12.6, "means_over_directions_in_r²SCAN": {"optical_permittivity": 3.01, "static_permittivity": 9.8, "mean_longitudinal_optical_phonon_meV": 89}, "masses_of_one_band_and_valley_in_HSE06": {"electron": {"density_of_states": 0.36, "harmonic_mean": 0.36}, "hole": {"density_of_states": 2.3, "harmonic_mean": 0.86}}}, "run_times": ["HSE06 relaxation and search for lower electronic states in our DFT code, 3 runs (160 atoms): 20 to 65 s each on one H100.", "HSE06 in our DFT code: both charges' relaxations, the points of both curves, and the searches for lower electronic states (160 atoms): 226 s on one H100.", "HSE06 relaxation of the perfect supercell, and band edges in the primitive cell, in our DFT code (160 atoms): 14 s on one H200.", "HSE06 electron–phonon couplings with the band edges in our DFT code (160 atoms): 144 s on one H100.", "DD-r²SCAN in our DFT code: both charges' relaxations, the points of both curves, and the searches for lower electronic states (160 atoms): 299 s on one H100.", "DD-r²SCAN relaxation of the perfect supercell, and band edges in the primitive cell, in our DFT code (160 atoms): 20 s on one H200.", "HISS in our DFT code: both charges' relaxations, the points of both curves, and the searches for lower electronic states (160 atoms): 334 s on one H100.", "HISS relaxation of the perfect supercell, and band edges in the primitive cell, in our DFT code (160 atoms): 35 s on one H200.", "r²SCAN in our DFT code: both charges' relaxations, the points of both curves, and the searches for lower electronic states (160 atoms): 1,135 s on 32 vCPUs (AMD EPYC 9755).", "r²SCAN relaxation of the perfect supercell, and band edges in the primitive cell, in our DFT code (160 atoms): 13 s on 32 vCPUs (AMD EPYC)."]}